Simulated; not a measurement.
{"formula": "Pd3Au7", "space_group": "C2/m", "property": "Mössbauer parameters", "of": {"nucleus": "197Au"}, "method": {"name": "r²SCAN", "program": "dft", "known_error": "Those of linear gold(I) were 11 to 38% too small, and those of square-planar gold(III) up to 1.9 mm/s off, most of all where the measured one is near zero."}, "notes": ["Spin–orbit coupling is left out, which can move the gradients at and beside Au. In our tests it moved some heavy elements' by next to nothing, and Bi's in Bi₂Se₃ by over half."], "caution": "Some of these results are doubtful; see the notes after them.", "structure": {"cell": {"a": 14.585, "b": 4.098, "c": 5.718, "beta": 102.4}, "sites": [["Pd", "2a", 0, 0, 0], ["Pd", "4i", 0.2001, 0, 0.6028], ["Au", "2c", 0, 0, 0.5], ["Au", "4i", 0.2002, 0, 0.1056], ["Au", "4i", 0.398, 0, 0.6958], ["Au", "4i", 0.4002, 0, 0.1972]], "relaxed_in": "r²SCAN", "starting_structure": "a calculated one from the Alexandria database"}, "values": {"sites": {"Au1": {"isomer_shift_mm_per_s": null, "quadrupole_splitting_mm_per_s": 0.33, "Vzz_1e21_V_per_m2": 3.06, "asymmetry": 0.19, "Vzz_axis": "along b"}, "Au2": {"isomer_shift_mm_per_s": null, "quadrupole_splitting_mm_per_s": -0.15, "Vzz_1e21_V_per_m2": -1.32, "asymmetry": 0.58, "Vzz_axis": "at 48° to its shortest bond (to Pd)"}, "Au3": {"isomer_shift_mm_per_s": null, "quadrupole_splitting_mm_per_s": 0.27, "Vzz_1e21_V_per_m2": 2.58, "asymmetry": 0.02, "Vzz_axis": "at 45° to its shortest bond (to Pd)"}, "Au4": {"isomer_shift_mm_per_s": null, "quadrupole_splitting_mm_per_s": 0.3, "Vzz_1e21_V_per_m2": 2.8, "asymmetry": 0.09, "Vzz_axis": "at 46° to its shortest bond (to Au)"}}}, "ground_state": {"method": "r²SCAN", "program": "dft", "energy_above_hull_meV_per_atom": 5, "magnetic_order": "none"}, "notes_on_the_results": {"notes": ["The parameters are for atoms at rest. Velocities are for the γ ray of 77.3 keV. The splitting has the sign of eQVzz, for the ground level's tabulated quadrupole moment Q of +547 mb (Stone, IAEA, INDC(NDS)-0833, 2021). A site's number counts its element's sites in the structure's order.", "At Au1 the isomer shift comes out as −0.26 mm/s.", "At Au1, a coarser mesh of k-points changes the quadrupole splitting by 0.04 mm/s.", "At Au2 the isomer shift comes out as −0.15 mm/s.", "At Au2, a coarser mesh of k-points changes the quadrupole splitting by 0.01 mm/s.", "At Au3 the isomer shift comes out as −0.20 mm/s.", "At Au3, a coarser mesh of k-points changes the quadrupole splitting by 0.02 mm/s.", "At Au4 the isomer shift comes out as −0.39 mm/s.", "At Au4, a coarser mesh of k-points changes the quadrupole splitting by 0.02 mm/s.", "By Löwdin's projections in the DFT code, Au1's d orbitals hold 9.76 electrons, and dxy + dx²−y² − (dxz + dyz)/2 − dz² is +0.01, with z along the axis of Vzz; Au3's d orbitals hold 9.75 electrons, and dxy + dx²−y² − (dxz + dyz)/2 − dz² is +0.01, with z along the axis of Vzz; Au4's d orbitals hold 9.76 electrons, and dxy + dx²−y² − (dxz + dyz)/2 − dz² is +0.01, with z along the axis of Vzz. These counts move charge from anions to cations, so they compare only between sites with like neighbours, and to about 0.03 electron. A positive imbalance makes Vzz more positive, but uneven p orbitals, which aren't counted, often outweigh it.", "The isomer shift is against a source in Pt, from the density at the nucleus by a straight line that is fitted to the measured shifts of 12 sites. It misses those by nearly a fifth of their range, so the shift isn't given as a value."]}, "run_times": {"this_property": ["r²SCAN single point with electric field gradients (10 atoms, 2,520 k-points): 2.1 min on 16 vCPUs (Intel Xeon).", "r²SCAN single point with electric field gradients on a coarser k-mesh as a check (10 atoms, 1,296 k-points): 34 s on 16 vCPUs (Intel Xeon).", "r²SCAN single point (10 atoms, 576 k-points): 23 s on 16 vCPUs (AMD EPYC).", "Together these used 48 vCPU-minutes."]}}